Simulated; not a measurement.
{"material": "amorphous B₃₈C₃₁N₂₀H₁₁ at 3.148 g/cm³", "nominal_atomic_percent": {"B": 38.0, "C": 31.0, "H": 11.0, "N": 20.0}, "how_its_cells_were_made": "Learned potentials (NEPs) cooled 6 melts of about 109 atoms (starting temperature 4000 K) at 35 to 140 K/ps, at the stated density. Of several coolings of each, the amorphous one of lowest energy was annealed by the learned potential PET-MAD. The amorphous ones were 6 from NEP89. VASP, in r²SCAN+rVV10 without spin, then relaxed each glass's atoms at 0 K. Springs hindered gas molecules from forming while it was hot. The density is an input. So fast a quench leaves far more dangling bonds than a real film has, and the composition may really crystallise or unmix.", "cells": 6, "density": {"method": "It's an input.", "g_per_cm3": 3.15}, "pressure": {"method": "The static pressure at that density, in r²SCAN+rVV10 by our DFT code.", "known_error": "It was within 1.5 GPa of VASP's in 19 films. It depends on the quench, and isn't a prediction of a deposited film's stress.", "caution": "Some of these results are doubtful; see the notes after them.", "gpa": 37.9, "notes_on_the_results": {"caution": ["At this density the quenched network is strongly compressed, so the values below aren't those of a film that is free of stress."]}}, "thermal_conductivity": {"method": "Calculated by the harmonic theory of Allen and Feldman, in r²SCAN+rVV10 without spin, by our plane-wave PAW DFT code. That relaxed each cell's atoms again at its volume, to 0.003 eV/Å, and found its force constants by perturbation theory, at 500 eV and the k-point (¼, ¼, ¼). They were interpolated to 4×4×4 wavevectors, with the long-ranged forces of the Born charges. A mode's diffusivity sums its couplings to the others by the heat flux, and we gave that sum's delta function a Gaussian's standard deviation of 2.7 to 2.8 meV, which is four spacings of the lower half of the modes. The modes have Bose–Einstein statistics, and the structure is frozen at every temperature. Anharmonicity, the long free paths of sound waves, any electrons' heat and a film's interfaces are left out.", "known_error": "It failed its check, and can read far too low. For 17 films of silicon nitride, silicon and carbon at room temperature, it gave a median 0.7 of the measured value, and 0.4 to 1.0 for eight in ten. It told them apart no better than one constant does. Hydrogenated silicon came out at a third of the measured value, and a bulk diamond-like carbon at under a tenth. Three carbon films read 0.8 to 1.5 at room temperature, and 0.4 to 0.9 at 100 K.", "numerical_tests": "In tests on ten networks' cells, more k-points moved the value at 300 K by 1% or less, and the Born charges' forces by up to 3%. Twice the atoms raised silicon's by 11%. VASP's force constants, with our own sum, agreed within about 1% in one cell.", "cautions": ["Some of these results are doubtful; see the notes after them."], "at_300_k_w_per_m_k": 2.14, "its_standard_error_over_the_cells": 0.03, "by_cell_at_300_k_w_per_m_k": {"1": 2.24, "2": 2.04, "3": 2.13, "4": 2.1, "5": 2.24, "6": 2.08}, "thermal_diffusivity_at_300_k_mm2_per_s": 0.889, "by_temperature_w_per_m_k": {"100 K": 0.474, "150 K": 0.926, "200 K": 1.38, "250 K": 1.79, "300 K": 2.14, "400 K": 2.66, "500 K": 3.0, "600 K": 3.22}, "notes_on_the_results": {"cautions": ["In every cell, halving or doubling the Gaussian changes the value at 300 K by 11 to 21%.", "In every cell, halving or doubling the Gaussian changes the value at 100 K by 35 to 56%."]}}, "minimum_thermal_conductivity": {"method": "Cahill and Pohl's formula, for comparison, with the speeds of sound from Voigt's averages of VASP's r²SCAN+rVV10 elastic constants. For those a learned potential proposed how the ions follow a strain.", "known_error": "For 17 films, the value at 300 K was a median 0.75 of the measured one, and 0.55 to 1.5 for eight in ten. It told them apart no better than one constant does.", "longitudinal_and_transverse_speeds_km_per_s": [15.0, 8.64], "at_300_k_w_per_m_k": 2.0, "at_high_temperature_w_per_m_k": 5.6}, "thermodynamics": {"method": "Our harmonic sums over the same r²SCAN+rVV10 modes of our DFT code, at constant volume.", "known_error": "They weren't checked against measurements. They leave out anharmonicity, expansion, the glass transition and the configurational entropy.", "heat_capacity_j_per_g_k": {"100 K": 0.0781, "150 K": 0.212, "200 K": 0.386, "250 K": 0.576, "300 K": 0.764, "400 K": 1.1, "500 K": 1.36, "600 K": 1.56}, "vibrational_entropy_at_300_k_j_per_k_and_mole_of_atoms": 4.23, "zero_point_energy_mev_per_atom": 177.0}, "vibrations": {"method": "Our sums over the same harmonic r²SCAN+rVV10 modes and Allen–Feldman diffusivities of our DFT code, with the cells pooled. A participation ratio is 1 where all atoms share a mode's energy equally.", "known_error": "They weren't checked against measurements. In four cells of various glasses, VASP's wavenumbers agreed within about 5 cm⁻¹ (root mean square). So small a cell describes the lowest band poorly, and overstates a localised mode's participation ratio.", "columns": ["per cent of the modes", "their mean diffusivity in mm²/s", "per cent of the conductivity at 300 K", "their mean participation ratio at Γ", "per cent of the infrared intensity at Γ, by the Born charges of every cell"], "by_wavenumber_per_cm": {"0 to 200": [1.0, 3.795, 13.0, 0.09, 0.6], "200 to 400": [8.0, 1.366, 31.3, 0.43, 4.3], "400 to 600": [15.6, 0.864, 29.1, 0.48, 5.5], "600 to 800": [17.3, 0.7, 17.8, 0.49, 9.0], "800 to 1000": [15.9, 0.421, 6.1, 0.41, 13.8], "1000 to 1200": [18.8, 0.234, 2.2, 0.36, 25.2], "1200 to 1400": [14.4, 0.121, 0.5, 0.23, 22.8], "1400 to 1600": [4.7, 0.032, 0.0, 0.06, 7.2], "1600 to 1800": [0.4, 0.005, 0.0, 0.02, 0.6], "1800 to 2000": [0.3, 0.005, 0.0, 0.01, 1.3], "2000 to 2200": [0.1, 0.0, 0.0, 0.01, 0.2], "2200 to 2400": [0.1, 0.0, 0.0, 0.01, 0.1], "2400 to 2600": [0.2, 0.001, 0.0, 0.01, 0.8], "2600 to 2800": [0.3, 0.003, 0.0, 0.01, 1.4], "2800 to 3000": [0.7, 0.003, 0.0, 0.01, 3.1], "3000 to 3200": [0.8, 0.002, 0.0, 0.01, 1.2], "3200 to 3400": [0.9, 0.001, 0.0, 0.01, 2.0], "3400 to 3600": [0.5, 0.0, 0.0, 0.01, 0.9], "3600 to 3800": [0.1, 0.0, 0.0, 0.01, 0.1]}}, "dielectric_response": {"method": "Perturbation theory in r²SCAN+rVV10 by our DFT code, on a shifted 2×2×2 mesh, with the ions' part from the harmonic modes at Γ. One soft mode can dominate that part in a cell, so these are medians over every cell.", "known_error": "These weren't checked against measurements, and defect levels in a quenched cell's gap can inflate them. In 16 cells the electronic constant was a median 7% above that of a method in VASP, and the static one 11%. In cell 5, the program warned that the k-points may be too few for this response.", "electronic_dielectric_constant": 8.08, "static_dielectric_constant": 12.4, "mean_born_charges_e": {"B": 1.62, "C": -0.7, "H": 0.12, "N": -2.06}}, "run_times": ["r²SCAN+rVV10 relaxation, perturbation theory with a field and Allen–Feldman sums in our DFT code, 6 runs (107 to 110 atoms): 341 to 429 s each on 16 vCPUs (AMD EPYC)."]}